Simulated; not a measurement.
{"formula": "BaLaCoTaO6", "space_group": "Cm", "property": "relaxed structure and formation energy", "method": {"name": "r²SCAN+U (U = 2.3 eV on Co)", "program": "dft", "known_error": "On oxides and halides with a U in our tests, it missed measured formation enthalpies by 0.03 eV per atom and volumes by 1% on average. Its competing phases and elements may have used any of our builds. Put on one zero, their energies agreed within 0.13 meV per atom in nine of ten, but about one magnetic run in fifty ended in another state."}, "notes": ["A learned potential took the relaxation's first steps, and DFT finished it. No distortion of lower symmetry was looked for, except any that an order of spins or orbitals brings, so the crystal may be unstable against one.", "The values with spin–orbit coupling rest on a further run, with no atom moved and the spins started along c. All the others leave it out.", "The hull is built from a list of measured and predicted phases of these elements, in the same method. Most of those were relaxed by a learned potential and then loosely by DFT, which in a few left the potential's cell as it was.", "The energies of the metals with a U, and of O₂, F₂ and Cl₂, each have a shift that is fitted to measured formation enthalpies.", "A label such as O1 counts that element's sites, in the structure's order.", "Our list of phases has no other structure of this formula, so none was compared.", "Its gap is called direct or indirect in the zone of the magnetic cell, which is twice as large as the crystal's primitive cell and folds its bands.", "In our tests on oxides, the gap in r²SCAN with a U missed measured ones by 0.5 eV on average, and was about as often too wide as too narrow.", "r²SCAN+U can choose the wrong magnetic order, or give one to a crystal that really has none."], "caution": "Some of these results are doubtful; see the notes after them.", "structure": {"cell": {"a": 9.898, "b": 5.73, "c": 5.745, "beta": 125.54}, "sites": [["Ba", "2a", 0, 0, 0], ["La", "2a", 0.497, 0, 0.513], ["Co", "2a", 0.7491, 0, 0.2506], ["Ta", "2a", 0.2483, 0, 0.7487], ["O", "2a", 0.0082, 0, 0.4622], ["O", "2a", 0.4906, 0, 0.083], ["O", "4b", 0.214, 0.2571, 0.9405], ["O", "4b", 0.2894, 0.2292, 0.5338]], "relaxed_in": "r²SCAN+U (U = 2.3 eV on Co)", "before_relaxation": {"source": "a calculated one from the Alexandria database", "space_group": "Cm", "cell": {"a": 9.953, "b": 5.773, "c": 5.802, "beta": 125.4}, "sites": [["Ba", "2a", 0, 0, 0], ["La", "2a", 0.4971, 0, 0.5126], ["Co", "2a", 0.7512, 0, 0.2507], ["Ta", "2a", 0.2483, 0, 0.7477], ["O", "2a", 0.0079, 0, 0.4586], ["O", "2a", 0.489, 0, 0.0856], ["O", "4b", 0.2107, 0.2593, 0.9341], ["O", "4b", 0.2911, 0.2284, 0.533]]}}, "values": {"formation_energy_eV_per_atom": -3.085, "energy_above_hull_meV_per_atom": 30, "band_gap_eV": 3.08, "gap_is_direct": false, "least_direct_gap_eV": 3.24, "density_g_per_cm3": 7.67, "volume_Å3_per_atom": 13.26, "magnetic_order": "antiferromagnetic", "kind_of_order_is_decided_in_this_method": true, "net_moment_μB_per_formula_unit": 0.0, "formation_energy_with_spin_orbit_eV_per_atom": -3.084, "band_gap_with_spin_orbit_eV": 3.07, "dimensions_of_bonding": 3, "is_polar": true, "nearest_neighbours_Å": {"Ta–O": 1.95, "Co–O": 2.1, "La–O": 2.43, "Ba–O": 2.61}, "neighbours": {"Ba": "12 O at 2.61 to 3.14 Å [distorted BaO₁₂ cuboctahedron]", "La": "12 O (5 at 2.43 to 2.54 and 7 at 2.89 to 3.31 Å) [distorted LaO₁₂ cuboctahedron]", "Co": "6 O at 2.10 to 2.15 Å [CoO₆ octahedron, angles 82 to 95°]", "Ta": "6 O at 1.95 to 2.02 Å [TaO₆ octahedron, angles 82 to 96°]", "O1": "1 Ta at 1.95 Å, 1 Co at 2.10 Å (Ta–O–Co 165°), 2 Ba at 2.61 and 3.14 Å and 2 La at 2.89 Å", "O2 and O4": "1 Ta at 2.00 to 2.02 Å, 1 Co at 2.11 to 2.15 Å (Ta–O–Co 151 to 161°), 1 La at 2.43 to 2.50 Å and 2 Ba at 2.73 to 3.02 Å", "O3": "1 Ta at 1.98 Å, 1 Co at 2.12 Å (Ta–O–Co 163°), 2 La at 2.54 and 3.18 Å and 2 Ba at 2.76 and 2.99 Å"}, "shortest_distances_of_other_pairs_Å": {"La–Ta": 3.43, "La–Co": 3.45, "Ba–Co": 3.5, "Ba–Ta": 3.5, "Ba–La": 3.99}, "lowest_mixture_of_other_formulas": [{"formula": "Ba3CoTa2O9", "space_group": "P-3m1", "share_of_atoms": 0.5, "formation_energy_eV_per_atom": -3.151, "structure_is_from": "the Materials Project"}, {"formula": "La3Co2TaO9", "space_group": "P2_1/c", "share_of_atoms": 0.5, "formation_energy_eV_per_atom": -3.078, "structure_is_from": "the Materials Project"}], "energy_above_that_mixture_meV_per_atom": 30}, "notes_on_the_results": {"notes": ["Through its 12 O, Ba shares faces with 6 La, 4 Co and 4 Ta, and corners with 12 Ba. Through its 12 O, La shares faces with 6 Ba, 4 Co and 4 Ta, and corners with 12 La. Through its 6 O, Co shares faces with 4 Ba and 4 La, and corners with 6 Ta. Through its 6 O, Ta shares faces with 4 Ba and 4 La, and corners with 6 Co.", "The formation energy is relative to bcc Ba, double hcp La, Co's fitted energy, bcc Ta and O₂'s fitted energy.", "Occupations of the d shells' natural orbitals, out of 1 for each spin, with U = 2.3 eV on Co: Co, majority 1.00 × 3, 0.99 × 2 and minority 0.99 × 2, 0.12, 0.11, 0.04.", "The electrons with a U may settle in several states, and this is the lowest that a search found in this cell."]}, "run_times": {"relaxation_and_ground_state": ["The learned potential PET-OMat, first guess at the structure, which DFT may not use (10 atoms): 7 s on 4 vCPUs (Intel Xeon).", "r²SCAN+U single point, 14 runs: from 10 s (10 atoms, 48 k-points, light settings) to 29 s (20 atoms, 24 k-points, spin-polarised, light settings) on 4 vCPUs (AMD EPYC), summing to 4.5 min.", "r²SCAN+U single point, 3 runs (spin-polarised): from 16 s (10 atoms, 300 k-points) to 46 s (20 atoms, 192 k-points) on 16 vCPUs (AMD EPYC), summing to 84 s.", "r²SCAN+U search for the lowest filling of the orbitals, 2 runs (spin-polarised, light settings): 38 s (20 atoms, 15 k-points) and 82 s (10 atoms, 3×3×3 k-mesh) on 4 vCPUs (AMD EPYC).", "r²SCAN+U relaxation (10 atoms, 4×4×4 k-mesh, spin-polarised, 6 steps): 17 s on 16 vCPUs (AMD EPYC).", "r²SCAN+U single point with band energies, 3 runs (20 atoms, 192 k-points, spin-polarised): from 27 s (bands at 10 k-points) to 57 s (bands at 87 k-points) on 16 vCPUs (AMD EPYC), summing to 2.2 min.", "r²SCAN+U single point with band energies (20 atoms, 24 k-points, bands at 10 k-points, spin-polarised): 26 s on 4 vCPUs (AMD EPYC).", "r²SCAN+U+SOC single point with band energies (20 atoms, 24 k-points, bands at 10 k-points): 34 s on 16 vCPUs (AMD EPYC).", "Together these used 99 vCPU-minutes."]}}